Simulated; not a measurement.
{"formula": "BaPt2In", "space_group": "P6_3/mmc", "property": "Bader charges", "method": {"name": "r²SCAN, with Bader's analysis of the density", "program": "our DFT code", "known_error": "In our tests on over 100 crystals, our DFT code's and VASP's mean charges of an element differed by 0.01 e in the median, and by about 0.3 e at most, in perchlorates, where our DFT code's match a calculation with all the electrons."}, "notes": ["A Bader charge is not an oxidation state: in a salt it's usually smaller, and in an alloy it also counts how the atoms share the space.", "Our own script averages the atoms' charges, and gives any maximum of the density on a bond between two like atoms of a non-metal or metalloid to those atoms.", "Electrons between the atoms, as in an electride, count as an atom's unless the density has a maximum there.", "The values leave out spin–orbit coupling."], "caution": "The crystal's structure or ground state is in some doubt; see the notes after the results.", "structure": {"cell": {"a": 4.655, "c": 11.105}, "sites": [["Ba", "2c", "1/3", "2/3", 0.25], ["Pt", "4f", "1/3", "2/3", 0.5403], ["In", "2a", 0, 0, 0]], "relaxed_in": "r²SCAN", "starting_structure": "a calculated one from the Alexandria database"}, "values": {"mean_charges_e": {"Ba": 1.33, "Pt": -0.96, "In": 0.58}, "mean_basin_volumes_Å3": {"Ba": 28.5, "Pt": 27.0, "In": 21.7}}, "ground_state": {"method": "r²SCAN", "program": "our DFT code", "energy_above_hull_meV_per_atom": 37, "magnetic_order": "none"}, "notes_on_the_results": {"notes": ["The remaining notes are on the crystal's structure and ground state.", "Another structure of this formula, one from Alexandria in space group R-3m, lies 10 meV per atom below the crystal."]}, "run_times": {"this_property": ["Our DFT code, r²SCAN single point with Bader charges (8 atoms, 605 k-points): 27 s on 4 vCPUs (Intel Xeon)."]}}